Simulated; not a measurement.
{"formula": "TiSn2Se6", "space_group": "C2/m", "property": "effective masses", "method": {"name": "r²SCAN+rVV10 without spin–orbit coupling or phonons, as the bare bands' conductivity masses, averaged over each edge's carriers at 300 K", "program": "The DFT code and BoltzTraP2 26.3.1"}, "notes": ["A carrier's mass is the harmonic mean over directions.", "The distance to the next band is the least at one k-point, among the states within 0.1 eV of the edge.", "Spin–orbit coupling on its heavy atoms can change the masses markedly.", "Coordinates of k are in the reciprocal axes of the conventional cell."], "caution": "Some of these results are doubtful; see the notes after them.", "values": {"electron_mass_mₑ": 1.1, "electron_masses_by_direction_mₑ": {"along b": 0.62, "at 18° from [101]": 1.1, "at 23° from [10−1]": 7.2}, "electron_mass_within_layers_mₑ": 0.78, "electron_density_of_states_mass_mₑ": 3.4, "effective_density_of_conduction_states_at_300_K_per_cm3": 1.6e+20, "conduction_bottom_at": "zone-boundary point k = (0.5, 0.5, 0)", "distance_to_the_next_conduction_band_eV": 0.49, "hole_mass_mₑ": 0.44, "hole_masses_by_direction_mₑ": {"along b": 0.2, "at 23° from c": 0.79, "at 10° from [101]": 1.7}, "hole_mass_within_layers_mₑ": 0.35, "hole_density_of_states_mass_mₑ": 1.0, "effective_density_of_valence_states_at_300_K_per_cm3": 2.5e+19, "valence_top_at": "zone-boundary point k = (0, 0, 0.5)", "distance_to_the_next_valence_band_eV": 0.04}, "structure": {"cell": {"a": 16.615, "b": 3.737, "c": 7.603, "beta": 103.9}, "sites": [["Ti", "2a", 0, 0, 0], ["Sn", "4i", 0.3343, 0, 0.6704], ["Se", "4i", 0.1618, 0, 0.0748], ["Se", "4i", 0.1647, 0, 0.5826], ["Se", "4i", 0.4969, 0, 0.2339]], "relaxed_in": "r²SCAN+rVV10", "starting_structure": "a calculated one from the Alexandria database"}, "ground_state": {"method": "r²SCAN+rVV10", "program": "dft", "energy_above_hull_meV_per_atom": 53, "magnetic_order": "none"}, "notes_on_the_results": {"notes": ["With spin–orbit coupling the valence top is at Γ, so the holes' masses may differ from these.", "The gap of these bands, 0.19 eV, is well under HSE06's with spin–orbit coupling, 0.53, so a light band's mass is probably too light.", "The remaining notes are on the crystal's structure and ground state.", "In r²SCAN+rVV10, a gap as narrow as this crystal's is often half the real one, or less."], "on_the_method": {"known_error": "These bands' gap is far from HSE06's, which our tests don't cover, and a light band's mass can then be off by a factor of two or more."}}, "run_times": {"this_property": ["r²SCAN+rVV10 single point with band energies, 5 runs (9 atoms, 108 k-points): from 8 s (bands at 69 k-points) to 16 s (bands at 320 k-points) on 16 vCPUs (AMD EPYC), summing to 66 s.", "BoltzTraP2, band interpolation and Boltzmann transport (9 atoms, 4 bands, 584 irreducible k-points): 7 s on 4 vCPUs (AMD EPYC).", "Together these used 18 vCPU-minutes."]}}